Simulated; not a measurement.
{"formula": "Fe3ZnC", "space_group": "R-3m", "property": "magnetic moments under pressure", "method": {"name": "r²SCAN, from cells of slightly less and more volume with the shape and atoms relaxed, at 0 K", "program": "dft", "known_error": "In our tests of r²SCAN on three strongly magnetic metals, the net moment's fall with pressure was within 12% of the measured one in two of them, but three times too small in YFe₂, and in 29 crystals whose d ln m/d ln V was 1 or more, another meta-GGA found no magnetic order in half, and typically differed by a factor of two in the rest."}, "notes": ["The remaining notes are on the crystal's structure and ground state.", "r²SCAN puts the magnetic metals Cr, Fe and Co too low in energy beside many of their compounds, so one that has been made can seem unstable, most of all where that element is among its competing phases.", "r²SCAN can give a metal moments that are too large, or that the real one lacks, and can choose the wrong order."], "values": {"log_moment_slope_with_log_volume": 0.86, "hydrostatic_bulk_modulus_GPa": 160}, "structure": {"cell": {"a": 5.298, "c": 6.99}, "sites": [["Fe", "9d", 0.5, 0, 0.5], ["Zn", "3b", 0, 0, 0.5], ["C", "3a", 0, 0, 0]], "relaxed_in": "r²SCAN", "starting_structure": "a calculated one from the Materials Project"}, "ground_state": {"method": "r²SCAN", "program": "dft", "energy_above_hull_meV_per_atom": 97, "magnetic_order": "antiferromagnetic"}, "notes_on_the_results": {"notes": ["With 2% less and more volume (steps of 0.02 in ln V), and the shape and atoms relaxed, in the same magnetic order, the pressure changes by +3.33 and −3.06 GPa, which is a bulk modulus of 160 GPa. Each 1% of volume changes a by 0.29% and c by 0.42%.", "The integral of the spin density's size, which is 1.68 μB per atom, changes by −1.75% when squeezed and by +1.68% when stretched, so d ln m/d ln V is 0.86.", "The remaining notes are on the crystal's structure and ground state.", "The crystal's relaxation began in space group Pm-3m with 5 atoms in the primitive cell, and didn't keep that symmetry."]}, "run_times": {"this_property": ["r²SCAN relaxation in a fixed cell, 5 runs (10 atoms, 800 k-points, spin-polarised, 1 step): 9 to 11 s each on 16 vCPUs (AMD EPYC), summing to 50 s."]}}